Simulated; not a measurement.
{"formula": "BiInSn2Se5", "space_group": "Cmc2_1", "property": "effective masses", "method": {"name": "r²SCAN+rVV10 without spin–orbit coupling or phonons, as the bare bands' conductivity masses, averaged over each edge's carriers at 300 K", "program": "The DFT code and BoltzTraP2 26.3.1", "known_error": "Without spin–orbit coupling, masses in compounds of Tl, Pb, Bi, Po or At can be far off, and in our tests on two lead chalcogenides were about four times the measured ones or more."}, "notes": ["The layers lie in the ac plane.", "A carrier's mass is the harmonic mean over directions.", "The distance to the next band is the least at one k-point, among the states within 0.1 eV of the edge.", "Spin–orbit coupling on its heavy atoms can change the masses markedly.", "Coordinates of k are in the reciprocal axes of the conventional cell.", "The remaining notes are on the crystal's structure and ground state.", "Without spin–orbit coupling, the gap in r²SCAN+rVV10 of a compound of Pb, Bi or Po can be far wider than the real one, as it is in PbTe and Bi₂Te₃.", "With spin–orbit coupling a gap in r²SCAN+rVV10 is usually too narrow, so it needn't be nearer the real one than the gap without."], "caution": "Some of these results are doubtful; see the notes after them.", "structure": {"cell": {"a": 4.088, "b": 18.462, "c": 13.318}, "sites": [["Bi", "4a", 0, 0.2007, 0], ["In", "4a", 0, 0.4545, 0.4041], ["Sn", "4a", 0, 0.1284, 0.2946], ["Sn", "4a", 0, 0.1374, 0.6451], ["Se", "4a", 0, 0.0351, 0.0236], ["Se", "4a", 0, 0.2902, 0.6595], ["Se", "4a", 0, 0.3172, 0.3458], ["Se", "4a", 0, 0.3547, 0.9999], ["Se", "4a", 0, 0.4714, 0.7431]], "relaxed_in": "r²SCAN+rVV10", "starting_structure": "a calculated one from the Alexandria database"}, "values": {"electron_mass_mₑ": 0.34, "electron_masses_by_direction_mₑ": {"along a": 0.17, "along b": 0.62, "along c": 0.71}, "electron_mass_within_layers_mₑ": 0.28, "electron_density_of_states_mass_mₑ": 0.69, "effective_density_of_conduction_states_at_300_K_per_cm3": 1.4e+19, "conduction_bottom_at": "Γ", "distance_to_the_next_conduction_band_eV": 0.23, "hole_mass_mₑ": 0.85, "hole_masses_by_direction_mₑ": {"along c": 0.58, "along a": 0.73, "along b": 2.3}, "hole_mass_within_layers_mₑ": 0.65, "hole_density_of_states_mass_mₑ": 2.8, "effective_density_of_valence_states_at_300_K_per_cm3": 1.2e+20, "valence_top_at": "near k = (0, 0.5, 0.33)", "distance_to_the_next_valence_band_eV": 0.0}, "ground_state": {"method": "r²SCAN+rVV10", "program": "dft", "energy_above_hull_meV_per_atom": 29, "magnetic_order": "none"}, "notes_on_the_results": {"notes": ["With spin–orbit coupling the conduction bottom is at a point near k = (0, 0.83, 0), so the electrons' masses may differ from these.", "The remaining notes are on the crystal's structure and ground state.", "The ground state's band edges weren't searched for again with spin–orbit coupling, so its gap with that may be too wide."]}, "run_times": {"this_property": ["r²SCAN+rVV10 single point with band energies, 6 runs (18 atoms, 20 k-points): from 19 s (bands at 28 k-points) to 2.7 min (bands at 320 k-points) on 16 vCPUs (AMD EPYC), summing to 9.5 min.", "r²SCAN+rVV10 single point with band energies (18 atoms, 20 k-points, bands at 2 k-points): 18 s on 4 vCPUs (AMD EPYC).", "BoltzTraP2, band interpolation and Boltzmann transport (18 atoms, 6 bands, 655 irreducible k-points): 15 s on 4 vCPUs (Intel Xeon).", "Together these used 2.6 vCPU-hours."]}}